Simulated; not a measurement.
{"formula": "K3Nb2AsSe11", "space_group": "Cc", "property": "relaxed structure and ground state", "method": {"name": "PBEsol", "program": "VASP 6.6.1", "in_general": "The crystal is relaxed with density functional theory in VASP, a plane-wave PAW code, using PBEsol, a GGA functional, with spin. DFT starts from a learned potential's guess (PET-MAD or PET-OMat) where that lies near the starting structure, and from the starting structure too where the guess goes far. A few collinear magnetic orders are tried wherever a moment survives, and the relaxation keeps the starting symmetry unless such an order lowers it. All this is at 0 K, for perfectly ordered crystals, without zero-point energy, spin–orbit coupling, a Hubbard U or long-range dispersion forces. VASP gives the energies, forces and stresses, and our own optimiser moves the atoms and the cell, with the stress corrected for the finite cutoff."}, "structure": {"cell": {"a": 14.793, "b": 12.964, "c": 9.754, "beta": 99.17}, "sites": [["K", "4a", 0, 0.0709, 0], ["K", "4a", 0.1162, 0.4184, 0.7576], ["K", "4a", 0.2466, 0.071, 0.6567], ["Nb", "4a", 0.2016, 0.2263, 0.2686], ["Nb", "4a", 0.3835, 0.2998, 0.0789], ["As", "4a", 0.4663, 0.1645, 0.8021], ["Se", "4a", 0.0388, 0.1674, 0.6634], ["Se", "4a", 0.0869, 0.3117, 0.0755], ["Se", "4a", 0.1179, 0.3446, 0.4291], ["Se", "4a", 0.1286, 0.0749, 0.33], ["Se", "4a", 0.2073, 0.2056, 0.0036], ["Se", "4a", 0.2956, 0.4704, 0.0238], ["Se", "4a", 0.3062, 0.4056, 0.2533], ["Se", "4a", 0.3329, 0.2483, 0.4804], ["Se", "4a", 0.3715, 0.1586, 0.2822], ["Se", "4a", 0.3975, 0.3304, 0.8173], ["Se", "4a", 0.3877, 0.1033, -0.0052]], "relaxed_in": "PBEsol", "starting_structure": "a measured one from the Crystallography Open Database", "before_relaxation": {"space_group": "Cc", "cell": {"a": 14.944, "b": 12.916, "c": 9.945, "beta": 100.48}, "sites": [["K", "4a", 0, 0.0692, 0], ["K", "4a", 0.1208, 0.4221, 0.7505], ["K", "4a", 0.2489, 0.078, 0.6702], ["Nb", "4a", 0.2021, 0.2239, 0.2709], ["Nb", "4a", 0.3884, 0.2899, 0.0876], ["As", "4a", 0.4673, 0.15, 0.8173], ["Se", "4a", 0.0402, 0.171, 0.6713], ["Se", "4a", 0.091, 0.3084, 0.0701], ["Se", "4a", 0.1225, 0.3463, 0.427], ["Se", "4a", 0.1291, 0.0753, 0.3299], ["Se", "4a", 0.2063, 0.2005, 0.0109], ["Se", "4a", 0.3021, 0.4624, 0.0239], ["Se", "4a", 0.3104, 0.4042, 0.2477], ["Se", "4a", 0.3349, 0.2446, 0.4818], ["Se", "4a", 0.3718, 0.1534, 0.2936], ["Se", "4a", 0.3966, 0.3143, 0.8261], ["Se", "4a", 0.4023, 0.0913, 0.0114]]}}, "values": {"volume_Å3_per_atom": 27.16, "density_g_per_cm3": 4.48, "formation_energy_eV_per_atom": -0.719, "band_gap_eV": 1.06, "least_direct_gap_eV": 1.16, "magnetic_order": "none"}, "measured": ["Measured at an unlisted temperature: a = 14.944 Å, b = 12.916 Å, c = 9.945 Å and β = 100.48° (Do and Kanatzidis, Journal of Alloys and Compounds 381, 41, 2004; COD 1536467). The relaxed volume is 2.2% smaller. In the measured cell, the relaxed fractional coordinates put every atom within 0.25 Å of its measured place. One Se atom's nearest Se in the measured crystal lies at 2.37 Å, and in the relaxed one those two lie 2.44 Å apart. One K atom's nearest As in the measured crystal lies at 3.45 Å, and in the relaxed one those two lie 3.55 Å apart. Either the calculation or the measurement may be at fault, since published coordinates are often much less sure than the cell."], "notes_on_the_results": {"notes": ["Relaxed K₃Nb₂AsSe₁₁: space group Cc, 34 atoms in the primitive cell, 27.16 Å³ per atom, 4.48 g/cm³", "Neighbours: K1 has 11 Se at 3.31 to 3.87 Å [1 more Se at 4.38 Å]. K2 has 11 Se at 3.35 to 4.03 Å and 1 As at 3.95 Å [1 more Se at 4.26 Å]. K3 has 9 Se at 3.23 to 3.93 Å and 1 As at 3.55 Å [1 more Se at 4.20 Å]. Nb1 and Nb2 have 7 Se at 2.35 to 2.87 Å [distorted NbSe₇ pentagonal bipyramid]. As has 3 Se (1 at 2.38, 1 at 2.39 and 1 at 2.49 Å) and 2 K at 3.55 and 3.95 Å. Se1 and Se4 have 1 Nb at 2.35 to 2.36 Å and 4 K at 3.23 to 3.64 Å. Se2 and Se6 have 1 Se at 2.37 to 2.44 Å, 1 Nb at 2.58 Å (Se–Se–Nb 63°) and 3 K (2 at 3.33 to 3.49 and 1 at 3.92 to 4.03 Å). Se3 has 1 As at 2.38 Å, 1 Nb at 2.64 Å (As–Se–Nb 99°) and 2 K at 3.35 and 3.50 Å. Se5 has 1 Se at 2.44 Å, 2 Nb at 2.61 and 2.87 Å and 4 K at 3.52 to 3.93 Å. Se7 has 1 Se at 2.37 Å, 2 Nb at 2.59 and 2.81 Å and 2 K at 3.45 and 3.62 Å. Se8 has 1 Se at 2.40 Å, 1 Nb at 2.62 Å (Se–Se–Nb 63°) and 2 K at 3.25 and 3.39 Å. Se9 has 2 Se at 2.40 and 2.94 Å, 2 Nb at 2.65 and 2.72 Å and 2 K at 3.61 and 3.80 Å. Se10 has 1 As at 2.39 Å, 1 Nb at 2.62 Å (As–Se–Nb 91°) and 2 K at 3.79 and 3.87 Å. Se11 has 1 As at 2.49 Å, 1 Nb at 2.68 Å, 2 Se at 2.94 and 2.99 Å and 3 K (1 at 3.61, 1 at 3.64 and 1 at 3.91 Å). The shortest Nb–Nb distance is 3.63 Å.", "Formation energy: −0.719 eV per atom, from bcc K (space group Im-3m), bcc Nb (space group Im-3m), grey As (space group R-3m) and trigonal Se (space group P3_121).", "Magnetism: no moments survive from a start with parallel spins.", "Band gap (PBEsol): 1.06 eV, indirect, from a point near k = (0, 0.6, 0) to a point near k = (0.87, 0.07, −0.53). The least direct gap is 1.16 eV, at a point near k = (0.74, 0.04, −0.56). Here k is in the reciprocal axes of the conventional cell."]}, "run_times": {"this_calculation": ["The learned potential PET-MAD, first guess at the structure, which DFT may not use (34 atoms): 11 s on 4 vCPUs (AMD EPYC).", "VASP, PBEsol single point, 2 runs (34 atoms): 3.0 min (9 k-points, spin-polarised, light settings) and 5.0 min (24 k-points) on 32 vCPUs (AMD EPYC).", "The learned potential PET-OMat, finite-difference Hessian to precondition DFT's relaxation (34 atoms): 16 s on 4 vCPUs (AMD EPYC).", "VASP, PBEsol relaxation (34 atoms, 9 k-points, 7 steps): 9.7 min on 32 vCPUs (AMD EPYC).", "VASP, PBEsol single point with band energies (34 atoms, 12 k-points, bands at 149 k-points): 24 min on 32 vCPUs (Intel Xeon).", "Together these used 22 vCPU-hours."]}}